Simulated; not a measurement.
{"formula": "BaScBi2", "space_group": "C2/m", "property": "optical response and colour of a metal", "method": {"name": "r²SCAN+rVV10", "program": "dft", "known_error": "In our tests on 21 metals, its reflectance near 633 nm missed the measured one by 4 percentage points in the median, but by 19 to 28 in copper, TiN and AuAl₂, and in an earlier test by 38 in VN."}, "notes": ["The spectrum is that of independent particles, without local fields or spin–orbit coupling. The free electrons' damping isn't calculated, but taken as 0.1 eV. The transitions between bands are smeared by 0.1 eV, and their lifetimes, which would smooth peaks and dips, are left out.", "A reflectance is a flat surface's at normal incidence, and the colour is that of its mirror reflection in daylight. They and ε are means over polarisations. The film is free-standing and has that mean ε, and the sunlight is AM1.5G. The sphere is far smaller than the wavelength, and a value for a range is a mean over photon energy.", "The lowest plasmon is taken as the first energy at which ε₁ rises through zero with an ε₂ under 2, or under 5 if that zero is sharp. The strongest peak of energy loss can lie far higher. Over 8 eV ε₁ often grazes zero, so the plasmon can be many eV wide, and another zero could have counted. Its energy hasn't been tested against measurement."], "caution": "Some of these results are doubtful; see the notes after them.", "values": {"unscreened_plasma_energy_of_free_electrons_eV": 2.78, "least_unscreened_plasma_energy_over_polarisations_eV": 0.79, "polarisation_of_plasmon_and_onset": "in the direction in which the crystal conducts best", "lowest_plasmon_eV": 10.4, "interband_onset_eV": null, "reflectance_percent": {"450 nm": 38, "550 nm": 42, "633 nm": 42, "650 nm": 42}, "permittivity_at_633_nm": {"ε1": 8.4, "ε2": 11}, "interband_ε2": {"0.5 eV": 8.2, "0.75 eV": 3.6, "1 eV": 4.2, "1.25 eV": 6.1, "1.5 eV": 9.6, "2 eV": 11, "3 eV": 9.5, "5 eV": 8.6}, "colour_CIELAB": {"L*": 71, "a*": -2, "b*": 5, "C*": 5}, "sunlight_absorbed_by_an_opaque_piece_percent": 59, "daylight_through_a_10_nm_film_percent": 34, "width_of_hyperbolic_range_eV": 0.71, "absorption_of_a_small_sphere_in_water_um2_per_um3": {"400 to 700 nm": 16, "700 to 1350 nm": 5.8}, "mean_interband_ε2_from_800_to_2500_nm": 5.8}, "structure": {"cell": {"a": 16.99, "b": 5.126, "c": 6.736, "beta": 103.26}, "sites": [["Ba", "4i", 0.1253, 0, 0.0885], ["Sc", "4i", 0.3481, 0, 0.4399], ["Bi", "4i", 0.2272, 0, 0.7029], ["Bi", "4i", 0.4959, 0, 0.2484]], "relaxed_in": "r²SCAN+rVV10", "starting_structure": "a calculated one from the Alexandria database"}, "ground_state": {"method": "r²SCAN+rVV10", "program": "dft", "energy_above_hull_meV_per_atom": 91, "magnetic_order": "none"}, "notes_on_the_results": {"notes": ["The free electrons' plasma energy is 2.78 eV (4.6 along c, 1.2 along b and 0.8 perpendicular to the bc plane). The plasmon is given for light polarised in the direction in which the crystal conducts best. That polarisation's ε₁ first rises through zero at 1.21 eV, but with an ε₂ of 6.1 that is too damped to count as a plasmon. The lowest zero that is sharp, or has little loss, is the plasmon at 10.40 eV.", "Up to 8 eV, the mean ε₂ of the transitions between bands has local peaks of 14 at 2.3 eV and 10 at 4.6 eV. For light polarised in the direction in which the crystal conducts best, the ε₂ of the transitions between bands is already over 1 at 0.3 eV, the lowest energy that is looked at, so no onset is given. A clear window, in which it stays under 1 just above the plasmon, is looked for only where the plasmon lies under 5 eV.", "At 633 nm, by axis, ε is −0.98 + 12i at 11° from c, 13 + 9.9i along b and 14 + 12i at 25° from a. Depending on the polarisation, the reflectance runs from 38 to 46%, a contrast of 8 points.", "Between 0.5 and 5 eV, a small sphere of it in water absorbs with its most prominent peak at 1.15 eV, where its cross-section for each volume is 9.3 μm² per μm³ and ε is −2.9 + 5.2i for the polarisation that absorbs most. By 5 eV that cross-section has risen further, to 58. The sphere's plasmon needs ε₁ near −3.5 and a small ε₂.", "From 0.39 eV to 1.10 eV the crystal is hyperbolic: ε₁ is negative for one polarisation and positive for another, and in both larger in size than ε₂. The loss matters least at 0.80 eV, where ε is −26 + 10i along c and 13 + 1.4i along b. Its lower end is set by the positive ε₁, and just beyond it ε is 5.8 + 5.9i perpendicular to the bc plane. Its upper end is set by the negative ε₁, and just beyond it ε is −4.9 + 5.2i at 6° from c.", "Its free electrons move almost only along one direction. Such a metal often opens a gap by a Peierls distortion, which needs a larger cell or less symmetry than the relaxation allows."]}, "run_times": {"this_property": ["r²SCAN+rVV10 single point with independent-particle optics (8 atoms, 200 k-points, 100-point k-mesh for the optics, 148 bands, k·p interpolation between the k-points): 38 s on 16 vCPUs (AMD EPYC)."]}}